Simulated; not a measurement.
{"subject": "Segregation of Ta to the coincidence interface of Mo(110) with N-terminated WC-type TaN(0001)", "series": ["Guests at the coincidence interface of Mo(110) with N-terminated WC-type TaN(0001), in which the guest changes", "Ta at the interfaces of Mo (bcc), in which the other material or the faces that meet changes"], "method": "Plane-wave PAW r²SCAN, at a cutoff of 510 eV, with no spin–orbit coupling, zero-point energy or entropy. The periodic cell has 187 sites and one guest for every 1.05 nm² of the interface, 7.7 Å from its images. Its size is fixed, and its second interface, whose atoms are held, is 12.6 Å away across the Mo. The learned potential PET-MAD proposed forms at the interface from 44 starts. r²SCAN relaxed 8 of those forms, mostly the likeliest to be lowest. The perfect crystal, in a cell of 128 sites, was searched likewise. The starts had the guest both on sites and in holes, and an atom that it replaces goes to the perfect crystal. A guest beside a vacancy wasn't tried, and a large one may lie lower there. Nor was it tried on the sites of the TaN or inside that, where it may lie lower. Relaxations ran to 0.015 eV/Å, looser than the program's default, on 3 k-points with a Gaussian smearing of 0.25 eV. Each energy is a single point on 24 k-points, at a smearing of 0.15 eV, with a search for lower electronic states, extrapolated to no smearing. In those the program solves a few k-points and interpolates to the rest, which isn't its default, and the search's trials take a coarser mesh. The other cells' meshes are about as dense. The other methods are such single points on r²SCAN's lowest structures, scaled to their own volume of Mo: PBEsol (480 eV, lengths × 0.9932) and RPBE (480 eV, lengths × 1.008). Neighbours are an element's atoms up to 1.25 times as far as its nearest. A Bader charge is left out where the program warned that the basins are ill-defined. A segregation energy is a form's energy less that of the guest's lowest form in the perfect crystal, so a negative one means that the interface binds it. Whether the guest would dissolve or precipitate isn't tested.", "known_errors": "In our tests on 6 cases at interfaces, twice the area moved the lowest segregation energy by 0.04 eV on average (8% of the mean size, and at most 0.11 eV), and the change in the work of separation by 0.07 eV on average (8% of the mean size, and at most 0.18 eV). Harder searches on other potentials found a form over 0.05 eV lower, in the bulk or at the interface, in none of 20 random cases, and on the faces in 4 of 20. None of those tests had a compound wire or SiO2. ", "lab_check": "Too few measurements could be compared to pass or fail our segregation energies at interfaces. Against the only one, a loosely measured enthalpy at Al's interface with Al₂O₃, r²SCAN bound the guest too weakly, by 57% of the measured size.", "clean_interface": {"method": "r²SCAN", "surface_cells_of_wire_and_partner": [15, 14], "angle_between_their_shortest_lattice_vectors_deg": 0.4, "wire_strain_percent": 0, "partner_principal_strains_percent": [1.4, -0.7], "wire_thickness_A": 12.6, "partner_thickness_A": 10.1, "wire_atoms_in_a_full_layer": 15, "wire_atoms_added_at_the_interface": -1, "wires_outer_layers": [{"atoms": 14, "spacing_from_the_partners_first_layer_A": 1.42}], "pairs_across_the_interface": {"Mo-N": {"shortest_A": 2.14, "within_2.7_A": {"pairs_per_nm2": 39.9, "mean_A": 2.22}}, "Mo-Ta": {"shortest_A": 2.81, "within_3.89_A": {"pairs_per_nm2": 13.3, "mean_A": 2.83}}}, "work_of_separation_J_m2": 5.68, "parted_face": "The faces keep the interface's own arrangement or number of atoms, so they aren't both perfect.", "work_of_adhesion_against_a_perfect_face_J_m2": 5.22, "work_of_parting_one_layer_within_the_wire_J_m2": 5.94, "found_by": "learned potentials' searches over translations and the number of the wire's atoms, with the lowest forms relaxed in r²SCAN. The orientation and termination were chosen, and the interface was kept sharp."}, "in_the_perfect_crystal": [{"form": "in place of Mo", "r²SCAN": {"site_without_the_guest": {"neighbours": "14 Mo at a mean 2.91 Å", "Voronoi_volume_A3": 15.6}, "guest_to_neighbours_A": {"Mo": [2.75, 2.75, 2.75, 2.75, 2.75, 2.75, 2.75, 2.75, 3.15, 3.15, 3.15, 3.15, 3.15, 3.15]}, "guest_Voronoi_volume_A3": 15.9, "largest_move_of_the_host_A": 0.02, "guest_Bader_charge_e": 0.61}}], "at_the_interface": [{"form": "in place of Mo, 0.7 Å from the plane", "such_places_per_nm2": 0.95, "r²SCAN": {"site_without_the_guest": {"neighbours": "3 N at a mean 2.22 Å, 9 Mo at a mean 2.91 Å and 1 Ta at a mean 2.84 Å", "Voronoi_volume_A3": 13.7}, "guest_to_neighbours_A": {"N": [2.16, 2.19, 2.29], "Mo": [2.67, 2.9, 2.92, 2.94, 2.95, 2.98, 3.02, 3.05, 3.06], "Ta": [2.85]}, "guest_Voronoi_volume_A3": 13.9, "largest_move_of_the_host_A": 0.06, "guest_Bader_charge_e": 1.34, "segregation_energy_eV": -0.61}}, {"form": "in place of Mo, 0.7 Å from the plane", "such_places_per_nm2": 0.95, "r²SCAN": {"site_without_the_guest": {"neighbours": "3 N at a mean 2.21 Å, 9 Mo at a mean 2.93 Å and 1 Ta at a mean 2.82 Å", "Voronoi_volume_A3": 13.8}, "guest_to_neighbours_A": {"N": [2.15, 2.21, 2.27], "Mo": [2.67, 2.86, 2.98, 2.99, 2.99, 3.0, 3.01, 3.02, 3.06], "Ta": [2.85]}, "guest_Voronoi_volume_A3": 14.0, "largest_move_of_the_host_A": 0.11, "guest_Bader_charge_e": 1.35, "segregation_energy_eV": -0.6}}, {"form": "in place of Mo, 0.7 Å from the plane", "such_places_per_nm2": 0.95, "r²SCAN": {"site_without_the_guest": {"neighbours": "3 N at a mean 2.21 Å, 9 Mo at a mean 2.94 Å and 1 Ta at a mean 2.81 Å", "Voronoi_volume_A3": 13.9}, "guest_to_neighbours_A": {"N": [2.14, 2.22, 2.25], "Mo": [2.69, 2.83, 2.88, 2.96, 3.02, 3.04, 3.06, 3.09, 3.15], "Ta": [2.84]}, "guest_Voronoi_volume_A3": 14.1, "largest_move_of_the_host_A": 0.11, "guest_Bader_charge_e": 1.34, "segregation_energy_eV": -0.58}}, {"form": "in place of Mo, 0.7 Å from the plane", "such_places_per_nm2": 0.95, "r²SCAN": {"site_without_the_guest": {"neighbours": "3 N at a mean 2.22 Å, 10 Mo at a mean 2.94 Å and 1 Ta at a mean 2.84 Å", "Voronoi_volume_A3": 13.5}, "guest_to_neighbours_A": {"N": [2.17, 2.19, 2.27], "Mo": [2.67, 2.83, 2.89, 2.91, 2.96, 2.98, 3.0, 3.07, 3.15, 3.26], "Ta": [2.85]}, "guest_Voronoi_volume_A3": 13.8, "largest_move_of_the_host_A": 0.07, "guest_Bader_charge_e": 1.32, "segregation_energy_eV": -0.57}}, {"form": "in place of Mo, 0.7 Å from the plane", "such_places_per_nm2": 0.95, "r²SCAN": {"site_without_the_guest": {"neighbours": "3 N at a mean 2.22 Å, 10 Mo at a mean 2.94 Å and 1 Ta at a mean 2.84 Å", "Voronoi_volume_A3": 13.5}, "guest_to_neighbours_A": {"N": [2.18, 2.2, 2.25], "Mo": [2.69, 2.79, 2.86, 2.89, 2.96, 2.96, 3.05, 3.07, 3.21, 3.21], "Ta": [2.84]}, "guest_Voronoi_volume_A3": 13.7, "largest_move_of_the_host_A": 0.06, "guest_Bader_charge_e": 1.31, "segregation_energy_eV": -0.52}}, {"form": "in place of Mo, 0.7 Å from the plane", "such_places_per_nm2": 0.95, "r²SCAN": {"site_without_the_guest": {"neighbours": "3 N at a mean 2.22 Å, 8 Mo at a mean 2.90 Å and 1 Ta at a mean 2.82 Å", "Voronoi_volume_A3": 14.0}, "guest_to_neighbours_A": {"N": [2.16, 2.22, 2.23], "Mo": [2.7, 2.81, 2.85, 2.93, 3.04, 3.07, 3.07, 3.08, 3.32], "Ta": [2.83]}, "guest_Voronoi_volume_A3": 14.3, "largest_move_of_the_host_A": 0.13, "guest_Bader_charge_e": 1.33, "segregation_energy_eV": -0.51}}, {"form": "in place of Mo, 0.7 Å from the plane (the tightest site)", "such_places_per_nm2": 0.95, "r²SCAN": {"site_without_the_guest": {"neighbours": "3 N at a mean 2.22 Å, 10 Mo at a mean 2.95 Å and 1 Ta at a mean 2.83 Å", "Voronoi_volume_A3": 13.5}, "guest_to_neighbours_A": {"N": [2.2, 2.21, 2.22], "Mo": [2.74, 2.75, 2.85, 2.9, 2.91, 2.96, 3.04, 3.07, 3.12, 3.32], "Ta": [2.85]}, "guest_Voronoi_volume_A3": 13.7, "largest_move_of_the_host_A": 0.04, "guest_Bader_charge_e": 1.3, "segregation_energy_eV": -0.45}}, {"form": "in place of Mo, 3.0 Å from the plane (the roomiest site)", "such_places_per_nm2": 0.95, "r²SCAN": {"site_without_the_guest": {"neighbours": "13 Mo at a mean 2.92 Å", "Voronoi_volume_A3": 16.3}, "guest_to_neighbours_A": {"Mo": [2.71, 2.73, 2.74, 2.75, 2.76, 2.77, 2.82, 2.86, 3.15, 3.16, 3.19, 3.25, 3.34]}, "guest_Voronoi_volume_A3": 16.6, "largest_move_of_the_host_A": 0.06, "guest_Bader_charge_e": 0.6, "segregation_energy_eV": 0.09}}], "lowest_form": {"segregation_energy_eV": {"r²SCAN": -0.61, "PBEsol": -0.51, "RPBE": -0.53}, "agreement": "The methods agree on the sign. In r²SCAN, PBEsol and RPBE the interface binds the guest. They span 0.10 eV, or 16% of the largest."}, "cohesion": {"method": "The cell is parted between its two materials by 13 Å of vacuum, with a dipole correction, and relaxed. The change in the work of separation is the guest's energy on the faces less that in its lowest form at the interface (Rice and Wang's measure), so a positive one strengthens it and a negative one embrittles it. This is ideal brittle parting, with no plasticity, and it matters only as far as the guest gathers there. r²SCAN relaxed 12 of the potential's forms on the faces. Some places that would also draw an added Mo atom out of the perfect crystal aren't counted for an added guest. The two materials stay joined at the cell's second interface.", "lab_check": "This sort missed its lab check, of the sign of a guest's effect on adhesion. With the guest in the lowest form that counted on either face, r²SCAN (in some cases r²SCAN+rVV10) had the right sign in 12 of 13 cases where it lowers a measured adhesion, and in 6 of 11 where it raises one (3 of 11 before we found values on oxides' faces unsound, and stopped counting them). With the guest kept on the wire's face those were 9 of 13 and 9 of 11. Most of the measurements are loose, and a bare face can be far more reactive than a real one.", "doubts": ["Some of these results are doubtful; see the notes after them."], "with_the_guest_on_the_face_of_the_wire": {"form": "in place of Mo, 2.1 Å beneath the outermost plane of the face of Mo", "r²SCAN": {"site_without_the_guest": {"neighbours": "12 Mo at a mean 2.93 Å", "Voronoi_volume_A3": 18.0}, "guest_to_neighbours_A": {"Mo": [2.74, 2.75, 2.75, 2.76, 2.88, 2.9, 2.99, 3.02, 3.16, 3.17, 3.26, 3.29, 3.4]}, "guest_Voronoi_volume_A3": 18.9, "largest_move_of_the_host_A": 0.08, "guest_Bader_charge_e": 0.67, "change_in_work_function_eV": -0.02, "segregation_energy_eV": -0.07}, "change_in_work_of_separation_eV_per_guest": {"r²SCAN": 0.54, "PBEsol": 0.43, "RPBE": 0.47}}, "with_the_guest_on_the_face_of_the_other_material": {"form": "added, 1.0 Å beyond the outermost plane of the face of TaN", "r²SCAN": {"guest_to_neighbours_A": {"N": [1.9, 1.9, 1.9]}, "largest_move_of_the_host_A": 0.21, "change_in_work_function_eV": -1.69}}, "notes_on_the_results": {"doubts": ["So its faces are metastable, and the value of a guest that disturbs them is unsure by up to about 1.5 eV."]}}, "structure": {"about": "The lowest form at the interface, relaxed in r²SCAN, in Å, from the guest outwards. The interface is normal to z.", "cell": [[0.0, 7.718, 0.0], [-13.643, 0.0, 0.0], [0.611, 1.803, 22.695]], "atoms": "Ta 0.00 0.00 0.00; N 1.29 -0.95 1.44; N -1.64 -0.40 1.40; N 0.32 1.76 1.42; Mo 1.01 1.01 -2.25; Ta -0.02 0.16 2.85; Mo -0.83 -1.58 -2.29; Mo -1.93 -2.20 0.01; Mo -0.97 2.78 0.02; Mo 1.00 -2.77 -0.01; Mo 2.96 -0.38 0.01; Mo -2.92 0.78 0.01; Mo 1.99 2.31 0.01; Mo -1.73 0.94 -2.35; Mo 1.91 -1.61 -2.20; N -0.65 -3.19 1.41; N 3.25 1.30 1.45; N -2.66 2.41 1.43; Ta 0.96 -2.59 2.84; Ta -1.98 -2.02 2.83; Ta 2.91 -0.36 2.85; Ta -2.96 0.75 2.84; Ta 1.93 2.38 2.85; Ta -1.00 2.92 2.84; Mo 0.08 3.59 -2.24; Mo 3.76 0.86 -2.20; Mo 0.08 -0.37 -4.51; N 1.29 -0.92 4.29; N 2.28 -3.69 1.45; Mo -3.58 -1.75 -2.27; N -1.65 -0.37 4.27; N -3.64 -2.51 1.45; N 0.31 1.84 4.28; N 4.22 -1.43 1.46; N -4.60 0.26 1.45; Mo -2.66 3.44 -2.31; Mo 3.90 -3.08 0.03; Mo 2.84 3.49 -2.20; Mo -4.89 -1.35 0.04; Mo -4.48 0.79 -2.27; Mo -0.83 2.21 -4.52; Mo 4.87 1.94 0.03; Mo 2.80 -0.39 -4.45; Mo -2.65 -0.39 -4.55; Mo -3.91 3.59 0.03; Mo 1.89 2.20 -4.45; N -0.67 -3.13 4.27; Mo 0.98 -2.94 -4.48; Mo 4.67 -1.75 -2.21; N 3.23 1.31 4.31; N -2.62 2.40 4.28; Mo -1.74 -2.95 -4.52; Ta -0.02 0.19 5.72; Ta 3.88 -3.09 2.87; Ta -4.91 -1.42 2.86; Mo 5.83 -0.78 0.03; Ta 4.85 1.88 2.87; Ta -3.93 3.53 2.85; Mo -5.88 1.44 0.03; N -3.60 -2.55 4.29; Mo -3.56 2.17 -4.55; N 4.20 -1.44 4.32; N -4.58 0.22 4.30; N 2.26 4.06 4.29; Ta 0.95 -2.56 5.72; Ta -1.97 -2.02 5.71; N 6.15 0.83 1.46; Ta 2.90 -0.34 5.75; N 5.19 3.57 1.46; Ta -2.95 0.74 5.72; Ta -1.00 2.94 5.71; Mo 3.71 -2.97 -4.44; Ta 1.93 2.41 5.73; N -5.57 3.04 1.46; Ta 5.82 -0.86 2.87; Ta -5.88 1.35 2.87; Mo -5.39 3.35 -2.29; Mo 4.62 2.16 -4.45; Mo 0.98 0.91 -6.70; Mo 5.56 3.37 -2.23; Mo 6.46 0.78 -2.26; Mo -6.29 -1.80 -2.28; N -6.53 -1.92 1.46; Mo -0.83 -1.65 -6.74; Mo -5.37 -0.42 -4.49; Mo -4.46 -2.99 -4.52; Mo -1.74 0.93 -6.76; Mo 5.53 -0.42 -4.46; Mo 1.89 -1.68 -6.69; N 1.27 -0.89 7.16; N -1.64 -0.37 7.14; N 0.30 1.85 7.15; N 6.14 0.78 4.32; Ta 3.88 -3.09 5.76; N 5.17 3.53 4.32; N -5.55 2.98 4.31; Mo 6.80 -3.51 0.03; Mo 3.70 0.87 -6.65; Ta -4.90 -1.45 5.74; Ta 4.85 1.87 5.78; Ta -3.92 3.50 5.73; Mo -3.55 -1.64 -6.75; N -0.67 -3.12 7.14; Mo 0.07 -4.23 -6.73; N -2.61 2.39 7.14; N 3.22 1.33 7.20; Mo -6.28 2.15 -4.48; N -6.53 -1.98 4.32; Mo -4.46 0.93 -6.74; Ta 6.79 -3.61 2.87; Ta 5.82 -0.88 5.77; Mo 4.63 -1.70 -6.65; Ta -5.87 1.31 5.76; Mo -2.65 -4.21 -6.75; N -3.58 -2.57 7.15; Mo 2.80 -4.26 -6.68; Mo 6.45 -3.00 -4.47; N 4.19 -1.43 7.21; N -4.56 0.20 7.16; N 2.25 4.08 7.18; Ta -0.04 0.19 8.59; Mo 0.09 -0.42 -8.98; Ta 0.92 -2.54 8.60; Ta -1.96 -2.04 8.58; Ta 2.86 -0.29 8.63; Ta -2.92 0.72 8.59; Ta -1.00 2.93 8.59; Ta 1.89 2.44 8.61; Mo 2.79 -0.50 -8.86; Mo -0.81 2.19 -9.01; Mo -6.28 -1.69 -6.69; Mo 6.46 0.87 -6.68; Mo 1.91 2.09 -8.93; Mo -2.63 -0.33 -9.01; N 6.15 0.77 7.22; Mo 1.01 -3.03 -8.97; N -5.54 2.96 7.18; N 5.17 3.53 7.23; Mo -5.37 -4.24 -6.72; Mo -1.72 -2.92 -9.01; Mo 5.54 -4.28 -6.67; Ta 6.79 4.07 5.77; N -6.52 -2.00 7.19; Mo -3.54 2.24 -9.01; Ta 3.85 -3.05 8.66; Ta -4.85 -1.47 8.61; Ta -3.88 3.48 8.61; Mo 3.69 -3.06 -8.88; N -1.63 -0.43 9.98; N 1.22 -0.88 10.01; Ta 4.84 1.89 8.70; N 0.26 1.83 10.00; Mo 4.62 2.11 -8.87; Mo 5.52 -0.42 -8.85; Mo -4.45 -2.90 -8.99; Mo -5.39 -0.33 -8.99; Ta 5.84 -0.89 8.69; Ta -5.83 1.30 8.65; N -2.58 2.33 9.97; N 3.10 1.41 10.02; N -3.52 -2.58 9.90; N -4.48 0.18 9.89; N 4.07 -1.33 10.03; N -0.68 4.56 9.99; N 2.16 4.13 10.01; Mo -6.32 2.21 -8.96; Mo 1.12 0.71 -11.23; Mo 6.43 -2.95 -8.88; Mo -0.70 -1.67 -11.25; Mo -1.65 1.02 -11.25; Mo 2.07 -1.95 -11.21; Mo 3.71 0.57 -11.02; N -5.45 2.96 9.91; Ta 6.82 4.06 8.67; N 6.23 0.75 9.97; N 5.11 3.60 10.08; Mo -3.55 -1.43 -11.24; N -6.40 -2.02 9.90; Mo -4.50 1.06 -11.13; Mo 0.24 -4.35 -11.25; Mo 4.70 -1.82 -11.07; Mo -2.58 -4.04 -11.26; Mo 2.99 -4.61 -11.16; Mo -6.27 -1.58 -11.09; Mo 6.38 0.93 -11.15; Mo -5.35 -4.09 -11.10; Mo 5.64 -4.21 -11.08"}, "run_times": ["relaxations with the learned potential PET-MAD, which propose the guest's sites, 3 runs (128 to 187 atoms): 264 to 416 s each on 16 vCPUs (AMD EPYC).", "r²SCAN relaxation, 14 runs (128 to 187 atoms): 151 to 2,321 s each on 8 vCPUs (AMD EPYC, Intel Xeon).", "r²SCAN single point, with a search for lower electronic states, in the DFT code, 4 runs (128 to 187 atoms): 35 to 198 s each on one H200.", "PBEsol stresses of the perfect crystal, for its lattice, in the DFT code (1 atoms): 5 s on 16 vCPUs (AMD EPYC).", "PBEsol single point, with a search for lower electronic states, in the DFT code, 3 runs (128 to 187 atoms): 28 to 43 s each on one H200.", "PBEsol single point, with a search for lower electronic states, in the DFT code (128 atoms): 269 s on 16 vCPUs (AMD EPYC).", "RPBE stresses of the perfect crystal, for its lattice, in the DFT code (1 atoms): 4 s on 16 vCPUs (AMD EPYC).", "RPBE single point, with a search for lower electronic states, in the DFT code, 3 runs (128 to 187 atoms): 17 to 50 s each on one H200.", "RPBE single point, with a search for lower electronic states, in the DFT code (128 atoms): 164 s on 16 vCPUs (AMD EPYC).", "r²SCAN single point, with a search for lower electronic states, in the DFT code, 11 runs (187 to 188 atoms): 53 to 233 s each on one H100.", "PBEsol single point, with a search for lower electronic states, in the DFT code, 4 runs (187 to 188 atoms): 28 to 67 s each on one H100.", "RPBE single point, with a search for lower electronic states, in the DFT code, 4 runs (187 to 188 atoms): 30 to 60 s each on one H100.", "r²SCAN relaxation (187 atoms): 22 s on one H200.", "r²SCAN relaxation, 16 runs (187 to 188 atoms): 21 to 38 s each on one H100."]}